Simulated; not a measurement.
{"material": "amorphous In₀.₆Sc₀.₄O₁.₅ on GaN", "family": "amorphous insulators on GaN and silicon carbide", "design": {"channel": "GaN", "host": "In", "guest": "Sc", "share": 0.4, "nitrogen": 0}, "what": "one periodic stack of amorphous In₀.₆Sc₀.₄O₁.₅ and GaN(0001), with two interfaces", "formula": "Ga120In29Sc19H18N120O81", "method": "Quenched from the melt with the learned potential PET-MAD, and partly relaxed in r²SCAN with the channel's inner planes held. The barriers use this stack's line-up, HSE06 edges for the channel, and dielectric-dependent PBE0 edges for the vibrating glass. The channel is two mirrored halves, whose backs are capped with hydrogen and face each other across a gap.", "check_against_measurements": {"summary": "Barriers for holes were compared with 18 photoemission values from three groups, mostly of simple oxides on GaN. A change of insulator within one group's values was 0.63 eV off, against 1.03 eV for predicting no change, but among the metal oxides alone it was hardly better than predicting no change. Barriers for electrons failed the same check (1.6 eV off, no better than no change), and oxynitrides, the interface's own dipole and the other properties are unchecked.", "properties": {"barrier for holes": {"bar": "missed, with an error in a change of 0.63 eV, where 0.5 was allowed and predicting no change gives 1.03", "least_change_taken_as_resolved": "0.65 eV"}}, "failed": {"barrier for electrons": "an error in a change of 1.63 eV, against a bar of 0.50 and 1.60 for predicting no change"}}, "known_limit": "Against 12 measured cases on GaN and SiC, ten of this method's conduction edges were within about 0.8 eV, as often high as low. MgO's was about 3 eV too low, and that of an oxide of Al and Ti 1.5 eV too high. So a change in the barrier for electrons between insulators was no better than predicting none.", "caveats": ["By our own rule, a cell is partly crystallised if its cations' strongest Bragg peak is over half a perfect crystal's. Glassy ones have 0.15 to 0.4 of it, and some lie between.", "The hybrid's gaps of these glasses can miss those of real films by about 2 eV either way. Silica's is 9.9 eV against a measured 8.9 (Afanas'ev and Stesmans, 2000), and MgO's barriers on GaN are 2.3 eV for holes and 0.1 for electrons, against a measured 1.2 and 2.8 (Supardan and colleagues, 2019)."], "quench_ps": 13.8, "partly_crystallised": false, "strongest_bragg_peak_of_the_cations": 0.276, "barriers_ev": {"electrons": -0.377, "holes": 0.848}, "r2scan_gap_at_one_k_point_ev": 1.871, "largest_force_left_ev_angstrom": 0.08, "structure_from_learned_potential": {"lattice_angstrom": [[9.567, 5.524, 0.0], [-9.567, 5.524, 0.0], [0.0, 0.0, 47.114]], "sites_fractional": [["Ga", 0.9986, 0.5034, 0.596], ["Ga", 0.1659, 0.8346, 0.5943], ["Ga", 0.9962, 0.0036, 0.5943], ["Ga", 0.1651, 0.3377, 0.5973], ["Ga", 0.3324, 0.6712, 0.5963], ["Ga", 0.3339, 0.1722, 0.5939], ["Ga", 0.4995, 0.5059, 0.5955], ["Ga", 0.6647, 0.838, 0.5961], ["Ga", 0.4997, 0.0042, 0.5958], ["Ga", 0.6662, 0.3371, 0.5954], ["Ga", 0.8307, 0.6705, 0.5956], ["Ga", 0.8327, 0.1714, 0.5964], ["N", 0.1653, 0.6677, 0.582], ["N", 0.3331, 0.0033, 0.5816], ["N", 0.1648, 0.1714, 0.5819], ["N", 0.3316, 0.5036, 0.5825], ["N", 0.4982, 0.8363, 0.582], ["N", 0.5011, 0.3397, 0.5818], ["N", 0.6648, 0.6719, 0.5818], ["N", 0.8302, 0.0043, 0.582], ["N", 0.6667, 0.1707, 0.5819], ["N", 0.8329, 0.5036, 0.5821], ["N", 0.9987, 0.8365, 0.5818], ["N", 0.9985, 0.3367, 0.5823], ["Ga", 0.1666, 0.6663, 0.5406], ["Ga", 0.3337, 0.0002, 0.5404], ["Ga", 0.1663, 0.1679, 0.5406], ["Ga", 0.3328, 0.5003, 0.541], ["Ga", 0.4998, 0.8335, 0.5408], ["Ga", 0.5007, 0.3346, 0.5404], ["Ga", 0.6664, 0.6675, 0.5406], ["Ga", 0.8324, 0.0005, 0.5405], ["Ga", 0.667, 0.1671, 0.5406], ["Ga", 0.8335, 0.5004, 0.5407], ["Ga", 0.9996, 0.8335, 0.5404], ["Ga", 0.9999, 0.3337, 0.541], ["N", 0.0, 0.5, 0.5268], ["N", 0.1667, 0.8333, 0.5268], ["N", 0.0, 0.0, 0.5268], ["N", 0.1667, 0.3333, 0.5268], ["N", 0.3333, 0.6667, 0.5268], ["N", 0.3333, 0.1667, 0.5268], ["N", 0.5, 0.5, 0.5268], ["N", 0.6667, 0.8333, 0.5268], ["N", 0.5, 0.0, 0.5268], ["N", 0.6667, 0.3333, 0.5268], ["N", 0.8333, 0.6667, 0.5268], ["N", 0.8333, 0.1667, 0.5268], ["Ga", 0.0, 0.5, 0.4853], ["Ga", 0.1667, 0.8333, 0.4853], ["Ga", 0.0, 0.0, 0.4853], ["Ga", 0.1667, 0.3333, 0.4853], ["Ga", 0.3333, 0.6667, 0.4853], ["Ga", 0.3333, 0.1667, 0.4853], ["Ga", 0.5, 0.5, 0.4853], ["Ga", 0.6667, 0.8333, 0.4853], ["Ga", 0.5, 0.0, 0.4853], ["Ga", 0.6667, 0.3333, 0.4853], ["Ga", 0.8333, 0.6667, 0.4853], ["Ga", 0.8333, 0.1667, 0.4853], ["N", 0.1667, 0.6667, 0.4717], ["N", 0.3333, 1.0, 0.4717], ["N", 0.1667, 0.1667, 0.4717], ["N", 0.3333, 0.5, 0.4717], ["N", 0.5, 0.8333, 0.4717], ["N", 0.5, 0.3333, 0.4717], ["N", 0.6667, 0.6667, 0.4717], ["N", 0.8333, 1.0, 0.4717], ["N", 0.6667, 0.1667, 0.4717], ["N", 0.8333, 0.5, 0.4717], ["N", 0.0, 0.8333, 0.4717], ["N", 1.0, 0.3333, 0.4717], ["Ga", 0.1667, 0.6667, 0.4302], ["Ga", 0.3333, 1.0, 0.4302], ["Ga", 0.1667, 0.1667, 0.4302], ["Ga", 0.3333, 0.5, 0.4302], ["Ga", 0.5, 0.8333, 0.4302], ["Ga", 0.5, 0.3333, 0.4302], ["Ga", 0.6667, 0.6667, 0.4302], ["Ga", 0.8333, 1.0, 0.4302], ["Ga", 0.6667, 0.1667, 0.4302], ["Ga", 0.8333, 0.5, 0.4302], ["Ga", 0.0, 0.8333, 0.4302], ["Ga", 1.0, 0.3333, 0.4302], ["N", 0.0, 0.5, 0.4166], ["N", 0.1667, 0.8333, 0.4166], ["N", 0.0, 0.0, 0.4166], ["N", 0.1667, 0.3333, 0.4166], ["N", 0.3333, 0.6667, 0.4166], ["N", 0.3333, 0.1667, 0.4166], ["N", 0.5, 0.5, 0.4166], ["N", 0.6667, 0.8333, 0.4166], ["N", 0.5, 0.0, 0.4166], ["N", 0.6667, 0.3333, 0.4166], ["N", 0.8333, 0.6667, 0.4166], ["N", 0.8333, 0.1667, 0.4166], ["Ga", 0.0, 0.5, 0.375], ["Ga", 0.1667, 0.8333, 0.375], ["Ga", 0.0, 0.0, 0.375], ["Ga", 0.1667, 0.3333, 0.375], ["Ga", 0.3333, 0.6667, 0.375], ["Ga", 0.3333, 0.1667, 0.375], ["Ga", 0.5, 0.5, 0.375], ["Ga", 0.6667, 0.8333, 0.375], ["Ga", 0.5, 0.0, 0.375], ["Ga", 0.6667, 0.3333, 0.375], ["Ga", 0.8333, 0.6667, 0.375], ["Ga", 0.8333, 0.1667, 0.375], ["N", 0.1667, 0.6667, 0.3614], ["N", 0.3333, 1.0, 0.3614], ["N", 0.1667, 0.1667, 0.3614], ["N", 0.3333, 0.5, 0.3614], ["N", 0.5, 0.8333, 0.3614], ["N", 0.5, 0.3333, 0.3614], ["N", 0.6667, 0.6667, 0.3614], ["N", 0.8333, 1.0, 0.3614], ["N", 0.6667, 0.1667, 0.3614], ["N", 0.8333, 0.5, 0.3614], ["N", 0.0, 0.8333, 0.3614], ["N", 1.0, 0.3333, 0.3614], ["H", 0.3333, 1.0, 0.3398], ["H", 0.1667, 0.1667, 0.3398], ["H", 0.3333, 0.5, 0.3398], ["H", 0.5, 0.8333, 0.3398], ["H", 0.6667, 0.6667, 0.3398], ["H", 0.6667, 0.1667, 0.3398], ["H", 0.8333, 0.5, 0.3398], ["H", 0.0, 0.8333, 0.3398], ["H", 1.0, 0.3333, 0.3398], ["Ga", 0.0021, 0.5045, 0.9991], ["Ga", 0.1661, 0.8337, 0.9996], ["Ga", 0.9994, 0.0015, 0.9982], ["Ga", 0.1679, 0.3382, 0.9995], ["Ga", 0.3307, 0.6659, 0.0007], ["Ga", 0.3341, 0.1711, 0.0078], ["Ga", 0.5005, 0.5054, 0.9984], ["Ga", 0.67, 0.8368, 0.0011], ["Ga", 0.5056, 0.0053, 0.0011], ["Ga", 0.669, 0.3363, 0.9986], ["Ga", 0.8316, 0.6666, 0.9983], ["Ga", 0.838, 0.1705, 0.9987], ["N", 0.1666, 0.6694, 0.0141], ["N", 0.335, 0.0029, 0.0136], ["N", 0.1649, 0.1675, 0.0135], ["N", 0.3346, 0.5013, 0.0138], ["N", 0.5001, 0.835, 0.0135], ["N", 0.5029, 0.3378, 0.0133], ["N", 0.6669, 0.6681, 0.0136], ["N", 0.8364, 0.0044, 0.0137], ["N", 0.6711, 0.1718, 0.0133], ["N", 0.834, 0.5028, 0.0131], ["N", 0.9992, 0.835, 0.0123], ["N", 0.0027, 0.3384, 0.0136], ["Ga", 0.1662, 0.6662, 0.0551], ["Ga", 0.3333, 0.9983, 0.0559], ["Ga", 0.164, 0.1665, 0.0557], ["Ga", 0.3337, 0.5, 0.0549], ["Ga", 0.5001, 0.833, 0.0551], ["Ga", 0.5031, 0.3364, 0.0556], ["Ga", 0.6671, 0.6668, 0.0548], ["Ga", 0.8339, 0.0011, 0.0549], ["Ga", 0.6684, 0.1681, 0.0547], ["Ga", 0.834, 0.5009, 0.0544], ["Ga", 0.9992, 0.8332, 0.0542], ["Ga", 0.0001, 0.3342, 0.0547], ["N", 0.0, 0.5, 0.0687], ["N", 0.1667, 0.8333, 0.0687], ["N", 0.0, 0.0, 0.0687], ["N", 0.1667, 0.3333, 0.0687], ["N", 0.3333, 0.6667, 0.0687], ["N", 0.3333, 0.1667, 0.0687], ["N", 0.5, 0.5, 0.0687], ["N", 0.6667, 0.8333, 0.0687], ["N", 0.5, 0.0, 0.0687], ["N", 0.6667, 0.3333, 0.0687], ["N", 0.8333, 0.6667, 0.0687], ["N", 0.8333, 0.1667, 0.0687], ["Ga", 0.0, 0.5, 0.1102], ["Ga", 0.1667, 0.8333, 0.1102], ["Ga", 0.0, 0.0, 0.1102], ["Ga", 0.1667, 0.3333, 0.1102], ["Ga", 0.3333, 0.6667, 0.1102], ["Ga", 0.3333, 0.1667, 0.1102], ["Ga", 0.5, 0.5, 0.1102], ["Ga", 0.6667, 0.8333, 0.1102], ["Ga", 0.5, 0.0, 0.1102], ["Ga", 0.6667, 0.3333, 0.1102], ["Ga", 0.8333, 0.6667, 0.1102], ["Ga", 0.8333, 0.1667, 0.1102], ["N", 0.1667, 0.6667, 0.1238], ["N", 0.3333, 1.0, 0.1238], ["N", 0.1667, 0.1667, 0.1238], ["N", 0.3333, 0.5, 0.1238], ["N", 0.5, 0.8333, 0.1238], ["N", 0.5, 0.3333, 0.1238], ["N", 0.6667, 0.6667, 0.1238], ["N", 0.8333, 1.0, 0.1238], ["N", 0.6667, 0.1667, 0.1238], ["N", 0.8333, 0.5, 0.1238], ["N", 0.0, 0.8333, 0.1238], ["N", 1.0, 0.3333, 0.1238], ["Ga", 0.1667, 0.6667, 0.1654], ["Ga", 0.3333, 1.0, 0.1654], ["Ga", 0.1667, 0.1667, 0.1654], ["Ga", 0.3333, 0.5, 0.1654], ["Ga", 0.5, 0.8333, 0.1654], ["Ga", 0.5, 0.3333, 0.1654], ["Ga", 0.6667, 0.6667, 0.1654], ["Ga", 0.8333, 1.0, 0.1654], ["Ga", 0.6667, 0.1667, 0.1654], ["Ga", 0.8333, 0.5, 0.1654], ["Ga", 0.0, 0.8333, 0.1654], ["Ga", 1.0, 0.3333, 0.1654], ["N", 0.0, 0.5, 0.179], ["N", 0.1667, 0.8333, 0.179], ["N", 0.0, 0.0, 0.179], ["N", 0.1667, 0.3333, 0.179], ["N", 0.3333, 0.6667, 0.179], ["N", 0.3333, 0.1667, 0.179], ["N", 0.5, 0.5, 0.179], ["N", 0.6667, 0.8333, 0.179], ["N", 0.5, 0.0, 0.179], ["N", 0.6667, 0.3333, 0.179], ["N", 0.8333, 0.6667, 0.179], ["N", 0.8333, 0.1667, 0.179], ["Ga", 0.0, 0.5, 0.2205], ["Ga", 0.1667, 0.8333, 0.2205], ["Ga", 0.0, 0.0, 0.2205], ["Ga", 0.1667, 0.3333, 0.2205], ["Ga", 0.3333, 0.6667, 0.2205], ["Ga", 0.3333, 0.1667, 0.2205], ["Ga", 0.5, 0.5, 0.2205], ["Ga", 0.6667, 0.8333, 0.2205], ["Ga", 0.5, 0.0, 0.2205], ["Ga", 0.6667, 0.3333, 0.2205], ["Ga", 0.8333, 0.6667, 0.2205], ["Ga", 0.8333, 0.1667, 0.2205], ["N", 0.1667, 0.6667, 0.2341], ["N", 0.3333, 1.0, 0.2341], ["N", 0.1667, 0.1667, 0.2341], ["N", 0.3333, 0.5, 0.2341], ["N", 0.5, 0.8333, 0.2341], ["N", 0.5, 0.3333, 0.2341], ["N", 0.6667, 0.6667, 0.2341], ["N", 0.8333, 1.0, 0.2341], ["N", 0.6667, 0.1667, 0.2341], ["N", 0.8333, 0.5, 0.2341], ["N", 0.0, 0.8333, 0.2341], ["N", 1.0, 0.3333, 0.2341], ["H", 0.3333, 1.0, 0.2557], ["H", 0.1667, 0.1667, 0.2557], ["H", 0.3333, 0.5, 0.2557], ["H", 0.5, 0.8333, 0.2557], ["H", 0.6667, 0.6667, 0.2557], ["H", 0.6667, 0.1667, 0.2557], ["H", 0.8333, 0.5, 0.2557], ["H", 0.0, 0.8333, 0.2557], ["H", 1.0, 0.3333, 0.2557], ["O", 0.976, 0.6751, 0.6856], ["Sc", 0.5542, 0.5972, 0.8803], ["O", 0.1664, 0.8357, 0.6336], ["In", 0.0009, 0.0053, 0.7559], ["O", 0.1224, 0.7594, 0.8039], ["O", 0.9562, 0.7938, 0.7555], ["O", 0.2354, 0.5454, 0.8028], ["O", 0.5143, 0.8151, 0.7461], ["Sc", 0.8498, 0.3541, 0.9394], ["O", 0.665, 0.6825, 0.7341], ["O", 0.1849, 0.8371, 0.9611], ["O", 0.5051, 0.7025, 0.6839], ["In", 0.3755, 0.4833, 0.823], ["O", 0.3158, 0.8375, 0.8508], ["Sc", 0.6367, 0.3224, 0.7172], ["Sc", 0.6637, 0.8475, 0.7169], ["O", 0.8105, 0.6585, 0.6339], ["Sc", 0.6617, 0.1678, 0.6598], ["O", 0.2011, 0.0226, 0.7453], ["O", 0.3608, 0.8518, 0.9144], ["O", 0.536, 0.4646, 0.8462], ["O", 0.4491, 0.1111, 0.7943], ["O", 0.9951, 0.5092, 0.6359], ["O", 0.0006, 0.2569, 0.7982], ["O", 0.8506, 0.6608, 0.8467], ["Sc", 0.1621, 0.84, 0.7634], ["O", 0.1264, 0.6659, 0.7449], ["In", 0.5003, 0.8277, 0.9429], ["O", 0.499, 0.4983, 0.9597], ["O", 0.3354, 0.6887, 0.6358], ["O", 0.3047, 0.5386, 0.7395], ["In", 0.1535, 0.6926, 0.6645], ["O", 0.9289, 0.2779, 0.9083], ["O", 0.5093, 0.0106, 0.9617], ["O", 0.4825, 0.4258, 0.9059], ["O", 0.7527, 0.6881, 0.9019], ["O", 0.5201, 0.0112, 0.6344], ["In", 0.4449, 0.795, 0.8774], ["In", 0.7012, 0.4639, 0.8267], ["O", 0.3526, 0.9142, 0.7437], ["In", 0.0056, 0.8402, 0.8196], ["O", 0.6456, 0.7926, 0.8606], ["O", 0.1873, 0.2884, 0.9057], ["In", 0.8295, 0.5111, 0.6595], ["O", 0.1867, 0.5325, 0.9109], ["Sc", 0.511, 0.0866, 0.8352], ["O", 0.6613, 0.3317, 0.635], ["Sc", 0.1254, 0.3945, 0.8788], ["O", 0.3302, 0.1751, 0.6327], ["In", 0.3294, 0.5204, 0.6613], ["Sc", 0.9361, 0.5161, 0.7592], ["O", 0.1127, 0.0411, 0.7968], ["In", 0.663, 0.6735, 0.6602], ["O", 0.1619, 0.523, 0.6834], ["In", 0.6589, 0.8483, 0.8172], ["O", 0.3245, 0.6578, 0.9614], ["O", 0.3524, 0.373, 0.6842], ["Sc", 0.2282, 0.9279, 0.8779], ["In", 0.8445, 0.0086, 0.6607], ["O", 0.5134, 0.18, 0.6842], ["O", 0.8699, 0.9257, 0.827], ["In", 0.3355, 0.1902, 0.7729], ["O", 0.1315, 0.2186, 0.746], ["In", 0.8941, 0.3288, 0.823], ["Sc", 0.3122, 0.7184, 0.7259], ["In", 0.8287, 0.8373, 0.9378], ["O", 0.6013, 0.9897, 0.8074], ["In", 0.051, 0.1443, 0.8266], ["O", 0.6948, 0.2768, 0.8395], ["O", 0.8718, 0.9883, 0.9035], ["Sc", 0.1615, 0.6706, 0.9335], ["In", 0.8535, 0.1968, 0.7221], ["O", 0.9878, 0.1909, 0.6882], ["In", 0.3303, 0.4805, 0.9334], ["O", 0.863, 0.1955, 0.9603], ["O", 0.4931, 0.6899, 0.9114], ["O", 0.7837, 0.4947, 0.736], ["O", 0.9931, 0.0065, 0.6336], ["O", 0.9945, 0.0106, 0.9589], ["In", 0.1551, 0.3951, 0.7681], ["O", 0.0626, 0.9299, 0.8608], ["O", 0.004, 0.5179, 0.9597], ["Sc", 0.4893, 0.8527, 0.6608], ["O", 0.3737, 0.1156, 0.8575], ["In", 0.1606, 0.0012, 0.6505], ["O", 0.9437, 0.2143, 0.8542], ["O", 0.6588, 0.4931, 0.6836], ["O", 0.0324, 0.5063, 0.853], ["O", 0.6639, 0.1709, 0.7376], ["O", 0.226, 0.3024, 0.8484], ["Sc", 0.6594, 0.4955, 0.9342], ["In", 0.482, 0.3277, 0.6591], ["Sc", 0.0059, 0.3532, 0.6613], ["O", 0.1585, 0.3605, 0.6357], ["O", 0.172, 0.3277, 0.961], ["O", 0.3606, 0.3854, 0.7831], ["O", 0.81, 0.8341, 0.688], ["In", 0.3457, 0.005, 0.9401], ["O", 0.3497, 0.5828, 0.8603], ["In", 0.5408, 0.0142, 0.7666], ["O", 0.8547, 0.4721, 0.7994], ["Sc", 0.1939, 0.6575, 0.8287], ["Sc", 0.3496, 0.0464, 0.713], ["O", 0.8392, 0.1806, 0.6363], ["Sc", 0.8515, 0.8467, 0.8717], ["In", 0.9245, 0.5827, 0.88], ["O", 0.6765, 0.3495, 0.9595], ["O", 0.8076, 0.662, 0.9593], ["O", 0.2729, 0.0754, 0.9101], ["O", 0.0888, 0.7413, 0.9006], ["In", 0.3347, 0.2521, 0.8813], ["O", 0.6651, 0.8436, 0.6356], ["O", 0.8193, 0.3249, 0.6847], ["In", 0.8448, 0.69, 0.717], ["O", 0.9715, 0.3683, 0.7476], ["O", 0.4932, 0.5083, 0.6353], ["In", 0.185, 0.2288, 0.7049], ["O", 0.8265, 0.0064, 0.7395], ["Sc", 0.0196, 0.1843, 0.9353], ["In", 0.7884, 0.1092, 0.8838], ["O", 0.5886, 0.0139, 0.8712], ["O", 0.3326, 0.8407, 0.6884], ["O", 0.6708, 0.005, 0.684], ["O", 0.7888, 0.4477, 0.9092], ["O", 0.5586, 0.6531, 0.8007], ["O", 0.1931, 0.0523, 0.6913], ["O", 0.448, 0.2401, 0.734], ["In", 0.4916, 0.5981, 0.7591], ["O", 0.6773, 0.8534, 0.9619]]}, "structure_after_r2scan": {"lattice_angstrom": [[9.567, 5.524, 0.0], [-9.567, 5.524, 0.0], [0.0, 0.0, 47.114]], "sites_fractional": [["Ga", 0.9991, 0.4999, 0.5959], ["Ga", 0.1659, 0.8309, 0.5941], ["Ga", 0.9971, 0.0007, 0.5945], ["Ga", 0.165, 0.3342, 0.5974], ["Ga", 0.3323, 0.6676, 0.5962], ["Ga", 0.3343, 0.1688, 0.5943], ["Ga", 0.4991, 0.5015, 0.5956], ["Ga", 0.6647, 0.8337, 0.5959], ["Ga", 0.5, 0.0005, 0.5958], ["Ga", 0.6659, 0.3331, 0.5954], ["Ga", 0.8308, 0.6666, 0.5954], ["Ga", 0.8333, 0.168, 0.5963], ["N", 0.1655, 0.6645, 0.5819], ["N", 0.3334, 0.0002, 0.5818], ["N", 0.1656, 0.1687, 0.5821], ["N", 0.3318, 0.5003, 0.5826], ["N", 0.4984, 0.833, 0.582], ["N", 0.501, 0.336, 0.5819], ["N", 0.6646, 0.6678, 0.5818], ["N", 0.8308, 0.0009, 0.5821], ["N", 0.6671, 0.1674, 0.582], ["N", 0.833, 0.5, 0.5821], ["N", 0.9989, 0.8337, 0.5818], ["N", 0.999, 0.3336, 0.5824], ["Ga", 0.1666, 0.6659, 0.5405], ["Ga", 0.3339, 0.0001, 0.5404], ["Ga", 0.1665, 0.1677, 0.5407], ["Ga", 0.3329, 0.4999, 0.5411], ["Ga", 0.4998, 0.8332, 0.5408], ["Ga", 0.5006, 0.3342, 0.5405], ["Ga", 0.6663, 0.6669, 0.5406], ["Ga", 0.8326, 0.0002, 0.5406], ["Ga", 0.667, 0.1667, 0.5407], ["Ga", 0.8335, 0.4999, 0.5407], ["Ga", 0.9996, 0.8332, 0.5405], ["Ga", 0.0, 0.3333, 0.541], ["N", 0.0, 0.5, 0.5268], ["N", 0.1667, 0.8333, 0.5268], ["N", 0.0, 0.0, 0.5268], ["N", 0.1667, 0.3333, 0.5268], ["N", 0.3333, 0.6667, 0.5268], ["N", 0.3333, 0.1667, 0.5268], ["N", 0.5, 0.5, 0.5268], ["N", 0.6667, 0.8333, 0.5268], ["N", 0.5, 0.0, 0.5268], ["N", 0.6667, 0.3333, 0.5268], ["N", 0.8333, 0.6667, 0.5268], ["N", 0.8333, 0.1667, 0.5268], ["Ga", 0.0, 0.5, 0.4853], ["Ga", 0.1667, 0.8333, 0.4853], ["Ga", 0.0, 0.0, 0.4853], ["Ga", 0.1667, 0.3333, 0.4853], ["Ga", 0.3333, 0.6667, 0.4853], ["Ga", 0.3333, 0.1667, 0.4853], ["Ga", 0.5, 0.5, 0.4853], ["Ga", 0.6667, 0.8333, 0.4853], ["Ga", 0.5, 0.0, 0.4853], ["Ga", 0.6667, 0.3333, 0.4853], ["Ga", 0.8333, 0.6667, 0.4853], ["Ga", 0.8333, 0.1667, 0.4853], ["N", 0.1667, 0.6667, 0.4717], ["N", 0.3333, 1.0, 0.4717], ["N", 0.1667, 0.1667, 0.4717], ["N", 0.3333, 0.5, 0.4717], ["N", 0.5, 0.8333, 0.4717], ["N", 0.5, 0.3333, 0.4717], ["N", 0.6667, 0.6667, 0.4717], ["N", 0.8333, 1.0, 0.4717], ["N", 0.6667, 0.1667, 0.4717], ["N", 0.8333, 0.5, 0.4717], ["N", 0.0, 0.8333, 0.4717], ["N", 1.0, 0.3333, 0.4717], ["Ga", 0.1667, 0.6667, 0.4302], ["Ga", 0.3333, 1.0, 0.4302], ["Ga", 0.1667, 0.1667, 0.4302], ["Ga", 0.3333, 0.5, 0.4302], ["Ga", 0.5, 0.8333, 0.4302], ["Ga", 0.5, 0.3333, 0.4302], ["Ga", 0.6667, 0.6667, 0.4302], ["Ga", 0.8333, 1.0, 0.4302], ["Ga", 0.6667, 0.1667, 0.4302], ["Ga", 0.8333, 0.5, 0.4302], ["Ga", 0.0, 0.8333, 0.4302], ["Ga", 1.0, 0.3333, 0.4302], ["N", 0.0, 0.5, 0.4166], ["N", 0.1667, 0.8333, 0.4166], ["N", 0.0, 0.0, 0.4166], ["N", 0.1667, 0.3333, 0.4166], ["N", 0.3333, 0.6667, 0.4166], ["N", 0.3333, 0.1667, 0.4166], ["N", 0.5, 0.5, 0.4166], ["N", 0.6667, 0.8333, 0.4166], ["N", 0.5, 0.0, 0.4166], ["N", 0.6667, 0.3333, 0.4166], ["N", 0.8333, 0.6667, 0.4166], ["N", 0.8333, 0.1667, 0.4166], ["Ga", 0.0, 0.5, 0.375], ["Ga", 0.1667, 0.8333, 0.375], ["Ga", 0.0, 0.0, 0.375], ["Ga", 0.1667, 0.3333, 0.375], ["Ga", 0.3333, 0.6667, 0.375], ["Ga", 0.3333, 0.1667, 0.375], ["Ga", 0.5, 0.5, 0.375], ["Ga", 0.6667, 0.8333, 0.375], ["Ga", 0.5, 0.0, 0.375], ["Ga", 0.6667, 0.3333, 0.375], ["Ga", 0.8333, 0.6667, 0.375], ["Ga", 0.8333, 0.1667, 0.375], ["N", 0.1667, 0.6667, 0.3614], ["N", 0.3333, 1.0, 0.3614], ["N", 0.1667, 0.1667, 0.3614], ["N", 0.3333, 0.5, 0.3614], ["N", 0.5, 0.8333, 0.3614], ["N", 0.5, 0.3333, 0.3614], ["N", 0.6667, 0.6667, 0.3614], ["N", 0.8333, 1.0, 0.3614], ["N", 0.6667, 0.1667, 0.3614], ["N", 0.8333, 0.5, 0.3614], ["N", 0.0, 0.8333, 0.3614], ["N", 1.0, 0.3333, 0.3614], ["H", 0.3333, 1.0, 0.3398], ["H", 0.1667, 0.1667, 0.3398], ["H", 0.3333, 0.5, 0.3398], ["H", 0.5, 0.8333, 0.3398], ["H", 0.6667, 0.6667, 0.3398], ["H", 0.6667, 0.1667, 0.3398], ["H", 0.8333, 0.5, 0.3398], ["H", 0.0, 0.8333, 0.3398], ["H", 1.0, 0.3333, 0.3398], ["Ga", 0.0017, 0.5005, 0.999], ["Ga", 0.1655, 0.8292, 0.9994], ["Ga", 0.999, 0.9974, 0.9983], ["Ga", 0.1675, 0.3344, 0.9995], ["Ga", 0.3306, 0.6622, 0.0006], ["Ga", 0.334, 0.1688, 0.0077], ["Ga", 0.5007, 0.5015, 0.9985], ["Ga", 0.6702, 0.8337, 0.0011], ["Ga", 0.5057, 0.0018, 0.0008], ["Ga", 0.6695, 0.3327, 0.9988], ["Ga", 0.8311, 0.6626, 0.9986], ["Ga", 0.8383, 0.1667, 0.999], ["N", 0.1665, 0.6655, 0.014], ["N", 0.3348, 1.0, 0.0132], ["N", 0.1644, 0.1642, 0.0136], ["N", 0.3346, 0.4979, 0.0138], ["N", 0.5001, 0.8318, 0.0134], ["N", 0.5034, 0.3347, 0.0134], ["N", 0.6668, 0.6652, 0.0137], ["N", 0.8365, 0.0008, 0.0138], ["N", 0.671, 0.1679, 0.0134], ["N", 0.8344, 0.4994, 0.0132], ["N", 0.9995, 0.8314, 0.0124], ["N", 0.0027, 0.3352, 0.0136], ["Ga", 0.1661, 0.6656, 0.055], ["Ga", 0.3333, 0.998, 0.0557], ["Ga", 0.1638, 0.1663, 0.0556], ["Ga", 0.3336, 0.4996, 0.0549], ["Ga", 0.5001, 0.8325, 0.055], ["Ga", 0.5031, 0.3362, 0.0555], ["Ga", 0.667, 0.6664, 0.0548], ["Ga", 0.8338, 0.0007, 0.0549], ["Ga", 0.6683, 0.1676, 0.0547], ["Ga", 0.8342, 0.5006, 0.0545], ["Ga", 0.9992, 0.8328, 0.0542], ["Ga", 0.0001, 0.334, 0.0547], ["N", 0.0, 0.5, 0.0687], ["N", 0.1667, 0.8333, 0.0687], ["N", 0.0, 0.0, 0.0687], ["N", 0.1667, 0.3333, 0.0687], ["N", 0.3333, 0.6667, 0.0687], ["N", 0.3333, 0.1667, 0.0687], ["N", 0.5, 0.5, 0.0687], ["N", 0.6667, 0.8333, 0.0687], ["N", 0.5, 0.0, 0.0687], ["N", 0.6667, 0.3333, 0.0687], ["N", 0.8333, 0.6667, 0.0687], ["N", 0.8333, 0.1667, 0.0687], ["Ga", 0.0, 0.5, 0.1102], ["Ga", 0.1667, 0.8333, 0.1102], ["Ga", 0.0, 0.0, 0.1102], ["Ga", 0.1667, 0.3333, 0.1102], ["Ga", 0.3333, 0.6667, 0.1102], ["Ga", 0.3333, 0.1667, 0.1102], ["Ga", 0.5, 0.5, 0.1102], ["Ga", 0.6667, 0.8333, 0.1102], ["Ga", 0.5, 0.0, 0.1102], ["Ga", 0.6667, 0.3333, 0.1102], ["Ga", 0.8333, 0.6667, 0.1102], ["Ga", 0.8333, 0.1667, 0.1102], ["N", 0.1667, 0.6667, 0.1238], ["N", 0.3333, 1.0, 0.1238], ["N", 0.1667, 0.1667, 0.1238], ["N", 0.3333, 0.5, 0.1238], ["N", 0.5, 0.8333, 0.1238], ["N", 0.5, 0.3333, 0.1238], ["N", 0.6667, 0.6667, 0.1238], ["N", 0.8333, 1.0, 0.1238], ["N", 0.6667, 0.1667, 0.1238], ["N", 0.8333, 0.5, 0.1238], ["N", 0.0, 0.8333, 0.1238], ["N", 1.0, 0.3333, 0.1238], ["Ga", 0.1667, 0.6667, 0.1654], ["Ga", 0.3333, 1.0, 0.1654], ["Ga", 0.1667, 0.1667, 0.1654], ["Ga", 0.3333, 0.5, 0.1654], ["Ga", 0.5, 0.8333, 0.1654], ["Ga", 0.5, 0.3333, 0.1654], ["Ga", 0.6667, 0.6667, 0.1654], ["Ga", 0.8333, 1.0, 0.1654], ["Ga", 0.6667, 0.1667, 0.1654], ["Ga", 0.8333, 0.5, 0.1654], ["Ga", 0.0, 0.8333, 0.1654], ["Ga", 1.0, 0.3333, 0.1654], ["N", 0.0, 0.5, 0.179], ["N", 0.1667, 0.8333, 0.179], ["N", 0.0, 0.0, 0.179], ["N", 0.1667, 0.3333, 0.179], ["N", 0.3333, 0.6667, 0.179], ["N", 0.3333, 0.1667, 0.179], ["N", 0.5, 0.5, 0.179], ["N", 0.6667, 0.8333, 0.179], ["N", 0.5, 0.0, 0.179], ["N", 0.6667, 0.3333, 0.179], ["N", 0.8333, 0.6667, 0.179], ["N", 0.8333, 0.1667, 0.179], ["Ga", 0.0, 0.5, 0.2205], ["Ga", 0.1667, 0.8333, 0.2205], ["Ga", 0.0, 0.0, 0.2205], ["Ga", 0.1667, 0.3333, 0.2205], ["Ga", 0.3333, 0.6667, 0.2205], ["Ga", 0.3333, 0.1667, 0.2205], ["Ga", 0.5, 0.5, 0.2205], ["Ga", 0.6667, 0.8333, 0.2205], ["Ga", 0.5, 0.0, 0.2205], ["Ga", 0.6667, 0.3333, 0.2205], ["Ga", 0.8333, 0.6667, 0.2205], ["Ga", 0.8333, 0.1667, 0.2205], ["N", 0.1667, 0.6667, 0.2341], ["N", 0.3333, 1.0, 0.2341], ["N", 0.1667, 0.1667, 0.2341], ["N", 0.3333, 0.5, 0.2341], ["N", 0.5, 0.8333, 0.2341], ["N", 0.5, 0.3333, 0.2341], ["N", 0.6667, 0.6667, 0.2341], ["N", 0.8333, 1.0, 0.2341], ["N", 0.6667, 0.1667, 0.2341], ["N", 0.8333, 0.5, 0.2341], ["N", 0.0, 0.8333, 0.2341], ["N", 1.0, 0.3333, 0.2341], ["H", 0.3333, 1.0, 0.2557], ["H", 0.1667, 0.1667, 0.2557], ["H", 0.3333, 0.5, 0.2557], ["H", 0.5, 0.8333, 0.2557], ["H", 0.6667, 0.6667, 0.2557], ["H", 0.6667, 0.1667, 0.2557], ["H", 0.8333, 0.5, 0.2557], ["H", 0.0, 0.8333, 0.2557], ["H", 1.0, 0.3333, 0.2557], ["O", 0.9779, 0.6652, 0.6853], ["Sc", 0.5527, 0.5783, 0.8803], ["O", 0.1659, 0.8276, 0.6334], ["In", 0.0029, 0.9869, 0.757], ["O", 0.1157, 0.733, 0.8029], ["O", 0.9636, 0.7763, 0.7556], ["O", 0.2389, 0.5286, 0.8041], ["O", 0.5132, 0.7968, 0.7461], ["Sc", 0.8485, 0.3407, 0.9395], ["O", 0.6686, 0.6707, 0.7336], ["O", 0.1854, 0.8261, 0.9611], ["O", 0.503, 0.6903, 0.684], ["In", 0.3756, 0.4616, 0.8231], ["O", 0.3139, 0.8169, 0.8509], ["Sc", 0.657, 0.3052, 0.7179], ["Sc", 0.6654, 0.8366, 0.7164], ["O", 0.8099, 0.6496, 0.6337], ["Sc", 0.6642, 0.1578, 0.6597], ["O", 0.2076, 0.023, 0.7457], ["O", 0.3593, 0.8386, 0.9141], ["O", 0.5325, 0.4396, 0.8469], ["O", 0.4512, 0.0851, 0.7953], ["O", 0.997, 0.5016, 0.6358], ["O", 0.0013, 0.235, 0.7984], ["O", 0.8482, 0.6401, 0.8476], ["Sc", 0.1738, 0.8367, 0.7636], ["O", 0.1371, 0.6621, 0.7453], ["In", 0.5005, 0.8171, 0.9426], ["O", 0.4992, 0.4879, 0.96], ["O", 0.3337, 0.6783, 0.6358], ["O", 0.3055, 0.5223, 0.7399], ["In", 0.1548, 0.6835, 0.6639], ["O", 0.929, 0.2637, 0.9083], ["O", 0.5092, 0.001, 0.9615], ["O", 0.4819, 0.4094, 0.9065], ["O", 0.7507, 0.6715, 0.9026], ["O", 0.5202, 0.002, 0.6344], ["In", 0.4421, 0.7737, 0.8777], ["In", 0.6992, 0.4417, 0.828], ["O", 0.3604, 0.9079, 0.7433], ["In", 0.0023, 0.8163, 0.8197], ["O", 0.6454, 0.7712, 0.8603], ["O", 0.187, 0.273, 0.9059], ["In", 0.8296, 0.5018, 0.659], ["O", 0.1864, 0.518, 0.9108], ["Sc", 0.5126, 0.064, 0.8362], ["O", 0.6602, 0.3223, 0.635], ["Sc", 0.1248, 0.3766, 0.8787], ["O", 0.3329, 0.1674, 0.6333], ["In", 0.3285, 0.5085, 0.6615], ["Sc", 0.9446, 0.5226, 0.7613], ["O", 0.1118, 0.017, 0.7975], ["In", 0.6632, 0.6644, 0.66], ["O", 0.1635, 0.5149, 0.684], ["In", 0.6583, 0.824, 0.8169], ["O", 0.3249, 0.6495, 0.9614], ["O", 0.3505, 0.3597, 0.6849], ["Sc", 0.228, 0.9098, 0.8782], ["In", 0.8432, 0.9994, 0.6604], ["O", 0.5185, 0.1716, 0.6849], ["O", 0.8683, 0.9031, 0.8271], ["In", 0.3533, 0.1765, 0.7739], ["O", 0.094, 0.1996, 0.743], ["In", 0.8922, 0.3068, 0.8223], ["Sc", 0.3124, 0.703, 0.725], ["In", 0.8274, 0.8258, 0.9377], ["O", 0.602, 0.9671, 0.8077], ["In", 0.0504, 0.1217, 0.8271], ["O", 0.6955, 0.2551, 0.8405], ["O", 0.8713, 0.9716, 0.9032], ["Sc", 0.1621, 0.6574, 0.9337], ["In", 0.8826, 0.1856, 0.7287], ["O", 0.9824, 0.1791, 0.6886], ["In", 0.3315, 0.4679, 0.9332], ["O", 0.8633, 0.1853, 0.9607], ["O", 0.4938, 0.6755, 0.9119], ["O", 0.7908, 0.4838, 0.7365], ["O", 0.9955, 0.0019, 0.6339], ["O", 0.9932, 0.0004, 0.9591], ["In", 0.1587, 0.3812, 0.7691], ["O", 0.0618, 0.9099, 0.8605], ["O", 0.0032, 0.5064, 0.9596], ["Sc", 0.4888, 0.8424, 0.6605], ["O", 0.376, 0.0961, 0.8583], ["In", 0.162, 0.9933, 0.6506], ["O", 0.9434, 0.195, 0.8542], ["O", 0.6622, 0.4885, 0.6835], ["O", 0.0329, 0.4863, 0.8531], ["O", 0.6837, 0.1552, 0.7386], ["O", 0.2248, 0.2819, 0.8486], ["Sc", 0.6606, 0.4849, 0.9344], ["In", 0.4855, 0.3199, 0.6601], ["Sc", 0.0035, 0.3446, 0.6621], ["O", 0.1569, 0.3512, 0.6361], ["O", 0.1727, 0.3189, 0.9612], ["O", 0.3493, 0.358, 0.7831], ["O", 0.8113, 0.8257, 0.688], ["In", 0.3453, 0.9925, 0.9398], ["O", 0.3549, 0.5614, 0.8614], ["In", 0.5489, 0.9962, 0.7663], ["O", 0.8507, 0.4529, 0.8005], ["Sc", 0.1906, 0.639, 0.8284], ["Sc", 0.357, 0.0387, 0.7126], ["O", 0.8403, 0.1732, 0.6362], ["Sc", 0.8503, 0.8269, 0.8716], ["In", 0.9256, 0.562, 0.88], ["O", 0.6776, 0.3396, 0.9599], ["O", 0.8079, 0.6529, 0.9597], ["O", 0.2677, 0.0581, 0.9099], ["O", 0.0878, 0.7231, 0.9005], ["In", 0.3358, 0.2354, 0.8814], ["O", 0.6651, 0.8345, 0.6354], ["O", 0.8187, 0.3207, 0.6838], ["In", 0.845, 0.675, 0.7162], ["O", 0.9774, 0.3709, 0.7513], ["O", 0.4918, 0.4984, 0.6355], ["In", 0.18, 0.2136, 0.7043], ["O", 0.822, 0.9802, 0.7425], ["Sc", 0.0211, 0.1735, 0.9355], ["In", 0.7887, 0.0932, 0.8839], ["O", 0.5874, 0.9921, 0.8722], ["O", 0.3333, 0.8305, 0.6884], ["O", 0.6671, 0.9899, 0.6834], ["O", 0.7868, 0.4319, 0.9093], ["O", 0.5582, 0.6277, 0.8004], ["O", 0.1964, 0.0416, 0.6917], ["O", 0.468, 0.2238, 0.736], ["In", 0.4953, 0.5861, 0.7582], ["O", 0.6769, 0.8438, 0.9619]]}, "definitions": "The barrier for holes is the channel's valence edge less the insulator's, and that for electrons is the insulator's conduction edge less the channel's. By our own rule, the glass's valence edge passes over one filled level for every 20 anions, which in oxides usually puts it 0.2 to 0.7 eV under the highest, and with nitrogen can put it further. Its conduction edge passes over up to as many empty levels that are spread over fewer than ten atoms.", "run_times": ["r²SCAN and HSE06 on the channel's crystal (4 atoms): 11 s on 16 vCPUs (Intel Xeon).", "melt, quench and vibrations of the glass with PET-MAD, 6 runs (115 atoms): 2,616 to 2,950 s each on 4 vCPUs (AMD EPYC).", "r²SCAN relaxation of the glass in the DFT code, 6 runs (115 atoms): 189 to 421 s each on 16 vCPUs (AMD EPYC, Intel Xeon).", "levels of the glass in the DFT code, once with HSE06 and twice with dielectric-dependent PBE0, 6 runs (115 atoms): 357 to 938 s each on 16 vCPUs (AMD EPYC, Intel Xeon).", "melt and quench of the insulator on the channel with PET-MAD, 10 runs (297 atoms): 809 to 1,800 s each on 16 vCPUs (AMD EPYC, Intel Xeon).", "r²SCAN relaxation of the stack in the DFT code, 10 runs (387 atoms): 400 to 753 s each on 16 vCPUs (AMD EPYC, Intel Xeon)."]}